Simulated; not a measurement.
{"formula": "RbC3O3N7", "space_group": "Pca2_1", "property": "elastic stiffness", "method": {"name": "r²SCAN, from the stresses under strains of about 1% with the atoms relaxed, at 0 K", "program": "dft", "known_error": "In our tests of r²SCAN on semiconductors and insulators without moments, the bulk modulus was typically 6% from the measured one (167 crystals), and the shear modulus 4%, mostly too high (57)."}, "notes": ["The constants are the independent ones, in Voigt's notation, with x along a and y in the plane of a and b.", "The first three moduli are a polycrystal's, as Hill's means of Reuss's and Voigt's bounds, and they give the sound speeds and the Debye temperature. The hydrostatic bulk modulus is a single crystal's, in the limit of zero pressure. The minimum conductivity is Cahill's estimate of what vibrations alone would carry in the same solid fully disordered, at high temperature, and isn't the crystal's.", "An elastically stable crystal can still have unstable vibrations.", "The remaining notes are on the crystal's structure and ground state.", "The gap in r²SCAN is typically 20 to 30% too narrow, by our tests."], "structure": {"cell": {"a": 10.281, "b": 10.024, "c": 7.4}, "sites": [["Rb", "4a", 0.088, 0.1255, 0], ["C", "4a", 0.0268, 0.6152, 0], ["C", "4a", 0.1501, 0.6345, 0.9158], ["C", "4a", 0.2082, 0.7505, 0.8322], ["O", "4a", 0.1165, 0.2366, 0.3785], ["O", "4a", 0.1342, 0.4397, 0.0336], ["O", "4a", 0.1383, 0.2896, 0.6609], ["N", "4a", 0.0191, 0.4976, 0.0724], ["N", "4a", 0.0839, 0.2964, 0.5148], ["N", "4a", 0.1428, 0.8563, 0.7688], ["N", "4a", 0.1494, 0.8843, 0.2372], ["N", "4a", 0.1629, 0.7655, 0.3142], ["N", "4a", 0.2154, 0.5235, 0.9396], ["N", "4a", 0.2348, 0.9386, 0.7098]], "relaxed_in": "r²SCAN", "starting_structure": "a measured one from the Crystallography Open Database"}, "values": {"bulk_modulus_GPa": 16.0, "shear_modulus_GPa": 7.0, "young_modulus_GPa": 18.4, "poisson_ratio": 0.31, "elastically_stable": true, "elastic_constants_GPa": {"C11": 29.4, "C12": 10.3, "C13": 12.0, "C22": 22.8, "C23": 12.6, "C33": 22.7, "C44": 8.7, "C55": 6.3, "C66": 7.6}, "density_g_per_cm3": 2.33, "hydrostatic_bulk_modulus_GPa": 16.0, "bulk_modulus_bounds_GPa": [16.0, 16.1], "shear_modulus_bounds_GPa": [6.9, 7.2], "universal_anisotropy_index": 0.22, "bulk_over_shear_modulus": 2.28, "young_moduli_along_x_y_z_GPa": [22.2, 15.2, 14.1], "linear_compressibilities_along_x_y_z_per_TPa": [16.6, 24.3, 21.8], "longitudinal_sound_speed_km_per_s": 3.3, "transverse_sound_speed_km_per_s": 1.74, "mean_sound_speed_km_per_s": 1.94, "debye_temperature_K": 242, "minimum_lattice_thermal_conductivity_W_per_m_K": 0.66}, "ground_state": {"method": "r²SCAN", "program": "dft", "energy_above_hull_meV_per_atom": 703, "magnetic_order": "none"}, "run_times": {"this_property": ["r²SCAN relaxation in a fixed cell for the elastic constants, 7 runs (56 atoms, 24 k-points): from 40 s (7 steps) to 2.7 min (10 steps) on 16 vCPUs, summing to 9.2 min."]}}